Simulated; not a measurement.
{"formula": "V2Co9Zn", "space_group": "P4/mmm", "property": "electric field gradients and quadrupole couplings", "method": {"name": "r²SCAN", "program": "dft", "known_error": "In our tests on 74 crystals, none a known magnet or with a U, 83 quadrupole couplings lay typically 10% from the measured ones, but small ones can be far off, and in four salts with nearly degenerate d orbitals Fe's Mössbauer splittings were mostly 1.6 to 3 times too large."}, "notes": ["The gradients are for atoms at rest. Vzz is the tensor's principal value of largest size. A coupling is the size of eQVzz/h, for the isotope's tabulated quadrupole moment Q (Stone, IAEA, INDC(NDS)-0833, 2021). A site's number counts its element's sites in the structure's order.", "The gradients are those of the magnetic state, whose order, uneven filling of the orbitals or slight distortion can give a site a gradient or an asymmetry that the structure's symmetry forbids. Where it makes a site's atoms differ, the largest is given. An NQR line leaves out the hyperfine field of that order, which would split it.", "The remaining notes are on the crystal's structure and ground state.", "r²SCAN puts the magnetic metals Cr, Fe and Co too low in energy beside many of their compounds, so one that has been made can seem unstable, most of all where that element is among its competing phases.", "r²SCAN can give a metal moments that are too large, or that the real one lacks, and can choose the wrong order."], "caution": "Some of these results are doubtful; see the notes after them.", "values": {"sites": {"V": {"Vzz_1e21_V_per_m2": 0.44, "asymmetry": 0.0, "Vzz_axis": "along c", "isotope": "51V", "quadrupole_coupling_size_MHz": 0.557, "highest_NQR_line_MHz": 0.119}, "Co1": {"Vzz_1e21_V_per_m2": -0.52, "asymmetry": 0.0, "isotope": "59Co", "quadrupole_coupling_size_MHz": 5.25, "highest_NQR_line_MHz": 1.13}, "Co2": {"Vzz_1e21_V_per_m2": -2.15, "asymmetry": 0.96, "isotope": "59Co", "quadrupole_coupling_size_MHz": 21.8, "highest_NQR_line_MHz": 4.22}, "Co3": {"Vzz_1e21_V_per_m2": 0.73, "asymmetry": 0.0, "isotope": "59Co", "quadrupole_coupling_size_MHz": 7.45, "highest_NQR_line_MHz": 1.6}, "Co4": {"Vzz_1e21_V_per_m2": 1.93, "asymmetry": 0.08, "isotope": "59Co", "quadrupole_coupling_size_MHz": 19.6, "highest_NQR_line_MHz": 4.19}, "Zn": {"Vzz_1e21_V_per_m2": 0.68, "asymmetry": 0.0, "isotope": "67Zn", "quadrupole_coupling_size_MHz": 2.01, "highest_NQR_line_MHz": 0.602}}}, "structure": {"cell": {"a": 3.594, "c": 10.26}, "sites": [["V", "2g", 0, 0, 0.3332], ["Co", "1c", 0.5, 0.5, 0], ["Co", "2e", 0, 0.5, 0.5], ["Co", "2h", 0.5, 0.5, 0.3328], ["Co", "4i", 0, 0.5, 0.1682], ["Zn", "1a", 0, 0, 0]], "relaxed_in": "r²SCAN", "starting_structure": "a calculated one from the Alexandria database"}, "ground_state": {"method": "r²SCAN", "program": "dft", "energy_above_hull_meV_per_atom": 80, "magnetic_order": "ferrimagnetic"}, "notes_on_the_results": {"notes": ["By Löwdin's projections, V's d orbitals hold 3.95 electrons, and dxy + dx²−y² − (dxz + dyz)/2 − dz² is +0.01, with z along the axis of Vzz. These counts move charge from anions to cations, so they compare only between sites with like neighbours, and to about 0.03 electron. A positive imbalance makes Vzz more positive, but uneven p orbitals, which aren't counted, often outweigh it.", "At Co1, Co2, Co3, Co4 and Zn, a coarser mesh of k-points may change the gradient by up to a quarter, or by 0.04 × 10²¹ V/m² where it is small.", "Where the asymmetry is near 1, Vzz's sign and axis say little."]}, "run_times": {"this_property": ["r²SCAN single point with electric field gradients, 2 runs (12 atoms, spin-polarised): 30 s (726 k-points) and 49 s (1,352 k-points) on 16 vCPUs (AMD EPYC).", "r²SCAN single point (12 atoms, 726 k-points, spin-polarised): 71 s on 16 vCPUs (Intel Xeon).", "Together these used 40 vCPU-minutes."]}}